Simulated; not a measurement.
{"material": "amorphous Er₀.₆Si₀.₄O₁.₇ on GaN", "family": "amorphous insulators on GaN and silicon carbide", "design": {"channel": "GaN", "host": "Er", "guest": "Si", "share": 0.4, "nitrogen": 0}, "what": "one periodic stack of amorphous Er₀.₆Si₀.₄O₁.₇ and GaN(0001), with two interfaces", "formula": "Er24Ga120H18N120O77Si16", "method": "Quenched from the melt with the learned potential PET-MAD, and partly relaxed in r²SCAN (our DFT code) with the channel's inner planes held. The barriers use this stack's line-up, HSE06 edges for the channel, and dielectric-dependent PBE0 edges for the vibrating glass. The channel is two mirrored halves, whose backs are capped with hydrogen and face each other across a gap.", "check_against_measurements": {"summary": "Barriers for holes were compared with 18 photoemission values from three groups, mostly of simple oxides on GaN. A change of insulator within one group's values was 0.63 eV off, against 1.03 eV for predicting no change, but among the metal oxides alone it was hardly better than predicting no change. Barriers for electrons failed the same check (1.6 eV off, no better than no change), and oxynitrides, the interface's own dipole and the other properties are unchecked.", "properties": {"barrier for holes": {"bar": "missed, with an error in a change of 0.63 eV, where 0.5 was allowed and predicting no change gives 1.03", "least_change_taken_as_resolved": "0.65 eV"}}, "failed": {"barrier for electrons": "an error in a change of 1.63 eV, against a bar of 0.50 and 1.60 for predicting no change"}}, "known_limit": "Against 12 measured cases on GaN and SiC, ten of this method's conduction edges were within about 0.8 eV, as often high as low. MgO's was about 3 eV too low, and that of an oxide of Al and Ti 1.5 eV too high. So a change in the barrier for electrons between insulators was no better than predicting none. Where our DFT code holds a lanthanide's 4f shell in the core, it uses pslibrary's PAW files with an added f projector. That projector was set by agreement with VASP, so a repeat in VASP isn't wholly independent.", "caveats": ["The learned potential treated Er as Y. DFT has Er with its 4f shell in the core, so the edges leave out any 4f levels.", "By our own rule, a cell is partly crystallised if its cations' strongest Bragg peak is over half a perfect crystal's. Glassy ones have 0.15 to 0.4 of it, and some lie between.", "The hybrid's gaps of these glasses can miss those of real films by about 2 eV either way. Silica's is 9.9 eV against a measured 8.9 (Afanas'ev and Stesmans, 2000), and MgO's barriers on GaN are 2.3 eV for holes and 0.1 for electrons, against a measured 1.2 and 2.8 (Supardan and colleagues, 2019)."], "quench_ps": 13.8, "partly_crystallised": false, "strongest_bragg_peak_of_the_cations": 0.213, "barriers_ev": {"electrons": 2.795, "holes": 0.901}, "r2scan_gap_at_one_k_point_ev": 2.066, "largest_force_left_ev_angstrom": 0.043, "structure_from_learned_potential": {"lattice_angstrom": [[9.567, 5.524, 0.0], [-9.567, 5.524, 0.0], [0.0, 0.0, 46.165]], "sites_fractional": [["Ga", 0.9933, 0.4999, 0.6071], ["Ga", 0.1663, 0.8438, 0.6064], ["Ga", 0.9961, 0.004, 0.6099], ["Ga", 0.1726, 0.34, 0.6098], ["Ga", 0.3264, 0.6666, 0.6068], ["Ga", 0.3392, 0.1711, 0.6045], ["Ga", 0.5077, 0.5086, 0.6086], ["Ga", 0.6649, 0.8329, 0.6064], ["Ga", 0.5006, 0.0024, 0.6067], ["Ga", 0.6652, 0.3367, 0.6057], ["Ga", 0.8351, 0.6755, 0.6065], ["Ga", 0.8357, 0.1703, 0.6093], ["N", 0.16, 0.6692, 0.5941], ["N", 0.3373, 0.0035, 0.5921], ["N", 0.1692, 0.1717, 0.5951], ["N", 0.3377, 0.5049, 0.5944], ["N", 0.4962, 0.8339, 0.5945], ["N", 0.5029, 0.3407, 0.5931], ["N", 0.6681, 0.6714, 0.5918], ["N", 0.8304, 0.0039, 0.5947], ["N", 0.6692, 0.1703, 0.5939], ["N", 0.8299, 0.5039, 0.5934], ["N", 0.9999, 0.8422, 0.5929], ["N", 0.0032, 0.3362, 0.595], ["Ga", 0.1655, 0.667, 0.5515], ["Ga", 0.3338, 0.9999, 0.5505], ["Ga", 0.1661, 0.1672, 0.5521], ["Ga", 0.3342, 0.5001, 0.552], ["Ga", 0.4996, 0.8332, 0.5515], ["Ga", 0.5008, 0.3352, 0.5509], ["Ga", 0.6666, 0.6668, 0.5508], ["Ga", 0.8335, 0.0007, 0.552], ["Ga", 0.6675, 0.1669, 0.5515], ["Ga", 0.833, 0.501, 0.5511], ["Ga", 0.9997, 0.8348, 0.5513], ["Ga", 0.0008, 0.3333, 0.5521], ["N", 0.0, 0.5, 0.5376], ["N", 0.1667, 0.8333, 0.5376], ["N", 0.0, 0.0, 0.5376], ["N", 0.1667, 0.3333, 0.5376], ["N", 0.3333, 0.6667, 0.5376], ["N", 0.3333, 0.1667, 0.5376], ["N", 0.5, 0.5, 0.5376], ["N", 0.6667, 0.8333, 0.5376], ["N", 0.5, 0.0, 0.5376], ["N", 0.6667, 0.3333, 0.5376], ["N", 0.8333, 0.6667, 0.5376], ["N", 0.8333, 0.1667, 0.5376], ["Ga", 0.0, 0.5, 0.4953], ["Ga", 0.1667, 0.8333, 0.4953], ["Ga", 0.0, 0.0, 0.4953], ["Ga", 0.1667, 0.3333, 0.4953], ["Ga", 0.3333, 0.6667, 0.4953], ["Ga", 0.3333, 0.1667, 0.4953], ["Ga", 0.5, 0.5, 0.4953], ["Ga", 0.6667, 0.8333, 0.4953], ["Ga", 0.5, 0.0, 0.4953], ["Ga", 0.6667, 0.3333, 0.4953], ["Ga", 0.8333, 0.6667, 0.4953], ["Ga", 0.8333, 0.1667, 0.4953], ["N", 0.1667, 0.6667, 0.4814], ["N", 0.3333, 1.0, 0.4814], ["N", 0.1667, 0.1667, 0.4814], ["N", 0.3333, 0.5, 0.4814], ["N", 0.5, 0.8333, 0.4814], ["N", 0.5, 0.3333, 0.4814], ["N", 0.6667, 0.6667, 0.4814], ["N", 0.8333, 1.0, 0.4814], ["N", 0.6667, 0.1667, 0.4814], ["N", 0.8333, 0.5, 0.4814], ["N", 0.0, 0.8333, 0.4814], ["N", 1.0, 0.3333, 0.4814], ["Ga", 0.1667, 0.6667, 0.439], ["Ga", 0.3333, 1.0, 0.439], ["Ga", 0.1667, 0.1667, 0.439], ["Ga", 0.3333, 0.5, 0.439], ["Ga", 0.5, 0.8333, 0.439], ["Ga", 0.5, 0.3333, 0.439], ["Ga", 0.6667, 0.6667, 0.439], ["Ga", 0.8333, 1.0, 0.439], ["Ga", 0.6667, 0.1667, 0.439], ["Ga", 0.8333, 0.5, 0.439], ["Ga", 0.0, 0.8333, 0.439], ["Ga", 1.0, 0.3333, 0.439], ["N", 0.0, 0.5, 0.4251], ["N", 0.1667, 0.8333, 0.4251], ["N", 0.0, 0.0, 0.4251], ["N", 0.1667, 0.3333, 0.4251], ["N", 0.3333, 0.6667, 0.4251], ["N", 0.3333, 0.1667, 0.4251], ["N", 0.5, 0.5, 0.4251], ["N", 0.6667, 0.8333, 0.4251], ["N", 0.5, 0.0, 0.4251], ["N", 0.6667, 0.3333, 0.4251], ["N", 0.8333, 0.6667, 0.4251], ["N", 0.8333, 0.1667, 0.4251], ["Ga", 0.0, 0.5, 0.3827], ["Ga", 0.1667, 0.8333, 0.3827], ["Ga", 0.0, 0.0, 0.3827], ["Ga", 0.1667, 0.3333, 0.3827], ["Ga", 0.3333, 0.6667, 0.3827], ["Ga", 0.3333, 0.1667, 0.3827], ["Ga", 0.5, 0.5, 0.3827], ["Ga", 0.6667, 0.8333, 0.3827], ["Ga", 0.5, 0.0, 0.3827], ["Ga", 0.6667, 0.3333, 0.3827], ["Ga", 0.8333, 0.6667, 0.3827], ["Ga", 0.8333, 0.1667, 0.3827], ["N", 0.1667, 0.6667, 0.3689], ["N", 0.3333, 1.0, 0.3689], ["N", 0.1667, 0.1667, 0.3689], ["N", 0.3333, 0.5, 0.3689], ["N", 0.5, 0.8333, 0.3689], ["N", 0.5, 0.3333, 0.3689], ["N", 0.6667, 0.6667, 0.3689], ["N", 0.8333, 1.0, 0.3689], ["N", 0.6667, 0.1667, 0.3689], ["N", 0.8333, 0.5, 0.3689], ["N", 0.0, 0.8333, 0.3689], ["N", 1.0, 0.3333, 0.3689], ["H", 0.3333, 1.0, 0.3468], ["H", 0.1667, 0.1667, 0.3468], ["H", 0.3333, 0.5, 0.3468], ["H", 0.5, 0.8333, 0.3468], ["H", 0.6667, 0.6667, 0.3468], ["H", 0.6667, 0.1667, 0.3468], ["H", 0.8333, 0.5, 0.3468], ["H", 0.0, 0.8333, 0.3468], ["H", 1.0, 0.3333, 0.3468], ["Ga", 0.0007, 0.4963, 0.9945], ["Ga", 0.1695, 0.832, 0.0064], ["Ga", 0.0004, 0.9996, 0.9982], ["Ga", 0.1654, 0.3272, 0.0026], ["Ga", 0.3331, 0.6604, 0.9995], ["Ga", 0.3317, 0.1643, 0.0001], ["Ga", 0.5046, 0.5018, 0.0007], ["Ga", 0.6644, 0.832, 0.002], ["Ga", 0.502, 0.998, 0.0006], ["Ga", 0.6673, 0.3326, 0.998], ["Ga", 0.8317, 0.6638, 0.9997], ["Ga", 0.8352, 0.1655, 0.0015], ["N", 0.1646, 0.6618, 0.0128], ["N", 0.3353, 0.9982, 0.0146], ["N", 0.1635, 0.1602, 0.0151], ["N", 0.3342, 0.4952, 0.014], ["N", 0.4959, 0.8282, 0.0147], ["N", 0.5023, 0.3333, 0.0137], ["N", 0.6696, 0.6667, 0.0153], ["N", 0.834, 0.9974, 0.0142], ["N", 0.6686, 0.1675, 0.0138], ["N", 0.8369, 0.4995, 0.012], ["N", 0.0007, 0.8328, 0.0123], ["N", 0.0006, 0.3357, 0.014], ["Ga", 0.1658, 0.6635, 0.0561], ["Ga", 0.3352, 0.0014, 0.0571], ["Ga", 0.1662, 0.1654, 0.0566], ["Ga", 0.3341, 0.4995, 0.0563], ["Ga", 0.4993, 0.8326, 0.0565], ["Ga", 0.5011, 0.3337, 0.0558], ["Ga", 0.6669, 0.6663, 0.0568], ["Ga", 0.8337, 0.9999, 0.0563], ["Ga", 0.6672, 0.1676, 0.0561], ["Ga", 0.8342, 0.4993, 0.0549], ["Ga", 0.9985, 0.8337, 0.0564], ["Ga", 0.9998, 0.3345, 0.056], ["N", 0.0, 0.5, 0.0701], ["N", 0.1667, 0.8333, 0.0701], ["N", 0.0, 0.0, 0.0701], ["N", 0.1667, 0.3333, 0.0701], ["N", 0.3333, 0.6667, 0.0701], ["N", 0.3333, 0.1667, 0.0701], ["N", 0.5, 0.5, 0.0701], ["N", 0.6667, 0.8333, 0.0701], ["N", 0.5, 0.0, 0.0701], ["N", 0.6667, 0.3333, 0.0701], ["N", 0.8333, 0.6667, 0.0701], ["N", 0.8333, 0.1667, 0.0701], ["Ga", 0.0, 0.5, 0.1125], ["Ga", 0.1667, 0.8333, 0.1125], ["Ga", 0.0, 0.0, 0.1125], ["Ga", 0.1667, 0.3333, 0.1125], ["Ga", 0.3333, 0.6667, 0.1125], ["Ga", 0.3333, 0.1667, 0.1125], ["Ga", 0.5, 0.5, 0.1125], ["Ga", 0.6667, 0.8333, 0.1125], ["Ga", 0.5, 0.0, 0.1125], ["Ga", 0.6667, 0.3333, 0.1125], ["Ga", 0.8333, 0.6667, 0.1125], ["Ga", 0.8333, 0.1667, 0.1125], ["N", 0.1667, 0.6667, 0.1264], ["N", 0.3333, 1.0, 0.1264], ["N", 0.1667, 0.1667, 0.1264], ["N", 0.3333, 0.5, 0.1264], ["N", 0.5, 0.8333, 0.1264], ["N", 0.5, 0.3333, 0.1264], ["N", 0.6667, 0.6667, 0.1264], ["N", 0.8333, 1.0, 0.1264], ["N", 0.6667, 0.1667, 0.1264], ["N", 0.8333, 0.5, 0.1264], ["N", 0.0, 0.8333, 0.1264], ["N", 1.0, 0.3333, 0.1264], ["Ga", 0.1667, 0.6667, 0.1688], ["Ga", 0.3333, 1.0, 0.1688], ["Ga", 0.1667, 0.1667, 0.1688], ["Ga", 0.3333, 0.5, 0.1688], ["Ga", 0.5, 0.8333, 0.1688], ["Ga", 0.5, 0.3333, 0.1688], ["Ga", 0.6667, 0.6667, 0.1688], ["Ga", 0.8333, 1.0, 0.1688], ["Ga", 0.6667, 0.1667, 0.1688], ["Ga", 0.8333, 0.5, 0.1688], ["Ga", 0.0, 0.8333, 0.1688], ["Ga", 1.0, 0.3333, 0.1688], ["N", 0.0, 0.5, 0.1826], ["N", 0.1667, 0.8333, 0.1826], ["N", 0.0, 0.0, 0.1826], ["N", 0.1667, 0.3333, 0.1826], ["N", 0.3333, 0.6667, 0.1826], ["N", 0.3333, 0.1667, 0.1826], ["N", 0.5, 0.5, 0.1826], ["N", 0.6667, 0.8333, 0.1826], ["N", 0.5, 0.0, 0.1826], ["N", 0.6667, 0.3333, 0.1826], ["N", 0.8333, 0.6667, 0.1826], ["N", 0.8333, 0.1667, 0.1826], ["Ga", 0.0, 0.5, 0.225], ["Ga", 0.1667, 0.8333, 0.225], ["Ga", 0.0, 0.0, 0.225], ["Ga", 0.1667, 0.3333, 0.225], ["Ga", 0.3333, 0.6667, 0.225], ["Ga", 0.3333, 0.1667, 0.225], ["Ga", 0.5, 0.5, 0.225], ["Ga", 0.6667, 0.8333, 0.225], ["Ga", 0.5, 0.0, 0.225], ["Ga", 0.6667, 0.3333, 0.225], ["Ga", 0.8333, 0.6667, 0.225], ["Ga", 0.8333, 0.1667, 0.225], ["N", 0.1667, 0.6667, 0.2389], ["N", 0.3333, 1.0, 0.2389], ["N", 0.1667, 0.1667, 0.2389], ["N", 0.3333, 0.5, 0.2389], ["N", 0.5, 0.8333, 0.2389], ["N", 0.5, 0.3333, 0.2389], ["N", 0.6667, 0.6667, 0.2389], ["N", 0.8333, 1.0, 0.2389], ["N", 0.6667, 0.1667, 0.2389], ["N", 0.8333, 0.5, 0.2389], ["N", 0.0, 0.8333, 0.2389], ["N", 1.0, 0.3333, 0.2389], ["H", 0.3333, 1.0, 0.261], ["H", 0.1667, 0.1667, 0.261], ["H", 0.3333, 0.5, 0.261], ["H", 0.5, 0.8333, 0.261], ["H", 0.6667, 0.6667, 0.261], ["H", 0.6667, 0.1667, 0.261], ["H", 0.8333, 0.5, 0.261], ["H", 0.0, 0.8333, 0.261], ["H", 1.0, 0.3333, 0.261], ["O", 0.1853, 0.4148, 0.7905], ["Si", 0.5004, 0.1529, 0.6602], ["Si", 0.3325, 0.0209, 0.9015], ["Si", 0.6853, 0.9459, 0.8762], ["Er", 0.895, 0.7827, 0.7195], ["O", 0.1329, 0.5019, 0.6917], ["O", 0.9312, 0.7453, 0.8084], ["O", 0.1338, 0.2946, 0.9631], ["O", 0.6887, 0.7139, 0.9146], ["O", 0.2143, 0.2948, 0.7291], ["O", 0.0006, 0.0417, 0.6485], ["Er", 0.2793, 0.5127, 0.731], ["O", 0.7754, 0.4477, 0.8398], ["O", 0.4492, 0.3509, 0.7885], ["Si", 0.2309, 0.9741, 0.8437], ["Er", 0.6737, 0.4149, 0.7985], ["Er", 0.6775, 0.1551, 0.9342], ["O", 0.56, 0.5314, 0.6468], ["O", 0.4671, 0.6386, 0.7566], ["Si", 0.0693, 0.2556, 0.8021], ["O", 0.5733, 0.7984, 0.8611], ["O", 0.5406, 0.5292, 0.9602], ["O", 0.6475, 0.8007, 0.6462], ["O", 0.3245, 0.1594, 0.9621], ["O", 0.9906, 0.0486, 0.7216], ["Er", 0.4371, 0.5343, 0.8009], ["O", 0.8167, 0.8373, 0.7639], ["O", 0.3168, 0.6338, 0.9605], ["O", 0.6388, 0.4468, 0.9031], ["O", 0.119, 0.8926, 0.7008], ["O", 0.015, 0.2053, 0.9146], ["Si", 0.8405, 0.2397, 0.7678], ["O", 0.7077, 0.714, 0.6934], ["Er", 0.3229, 0.971, 0.7233], ["O", 0.3483, 0.3974, 0.9081], ["O", 0.9377, 0.6251, 0.7023], ["O", 0.111, 0.4361, 0.8823], ["O", 0.6309, 0.9619, 0.9085], ["O", 0.2895, 0.655, 0.6469], ["O", 0.6643, 0.6204, 0.7986], ["Er", 0.8437, 0.512, 0.925], ["O", 0.1449, 0.5781, 0.7565], ["Si", 0.8216, 0.3344, 0.6615], ["Er", 0.6232, 0.2975, 0.8693], ["Er", 0.2624, 0.2756, 0.867], ["O", 0.0967, 0.1564, 0.7796], ["O", 0.7947, 0.3567, 0.769], ["O", 0.8554, 0.1602, 0.961], ["Si", 0.8206, 0.7146, 0.7837], ["O", 0.3245, 0.6699, 0.803], ["O", 0.8138, 0.6748, 0.9593], ["Si", 0.169, 0.564, 0.7914], ["Si", 0.9956, 0.1596, 0.9482], ["O", 0.2521, 0.124, 0.8344], ["O", 0.5651, 0.1747, 0.8066], ["Er", 0.4637, 0.3202, 0.9353], ["O", 0.6467, 0.8017, 0.9628], ["O", 0.8397, 0.6215, 0.7574], ["O", 0.341, 0.5182, 0.8506], ["O", 0.4882, 0.1543, 0.9091], ["Er", 0.8644, 0.1338, 0.7], ["Si", 0.2522, 0.5723, 0.8703], ["Er", 0.9848, 0.6448, 0.8436], ["Si", 0.251, 0.5167, 0.6682], ["O", 0.9885, 0.0148, 0.9577], ["O", 0.4816, 0.379, 0.8546], ["O", 0.3222, 0.8006, 0.7012], ["O", 0.169, 0.8769, 0.6449], ["O", 0.836, 0.2003, 0.6499], ["O", 0.9404, 0.4791, 0.6466], ["O", 0.6658, 0.9499, 0.7109], ["Er", 0.1184, 0.7064, 0.6758], ["O", 0.2141, 0.0658, 0.7477], ["O", 0.4537, 0.1329, 0.6931], ["O", 0.5084, 0.0165, 0.6478], ["O", 0.5528, 0.9176, 0.797], ["O", 0.3801, 0.1744, 0.644], ["O", 0.8331, 0.7052, 0.6453], ["Er", 0.1708, 0.0525, 0.6695], ["O", 0.6576, 0.296, 0.6495], ["O", 0.6945, 0.095, 0.7627], ["O", 0.9108, 0.2254, 0.7972], ["O", 0.2745, 0.9191, 0.8153], ["Er", 0.4386, 0.8146, 0.9323], ["O", 0.8487, 0.9803, 0.8783], ["Si", 0.5602, 0.0579, 0.7847], ["O", 0.2168, 0.0726, 0.8984], ["Er", 0.1867, 0.4605, 0.9298], ["O", 0.0797, 0.8754, 0.8571], ["O", 0.4327, 0.027, 0.7635], ["O", 0.9354, 0.6759, 0.8935], ["Er", 0.3278, 0.1291, 0.7898], ["O", 0.006, 0.4951, 0.9546], ["Er", 0.6314, 0.852, 0.7561], ["Si", 0.6867, 0.6795, 0.6593], ["O", 0.6699, 0.3322, 0.958], ["O", 0.5207, 0.9937, 0.9621], ["O", 0.3918, 0.5809, 0.6882], ["Er", 0.919, 0.2259, 0.8727], ["O", 0.0794, 0.2401, 0.8366], ["O", 0.9378, 0.2702, 0.7399], ["O", 0.2035, 0.3766, 0.6493], ["O", 0.3475, 0.6366, 0.9], ["Er", 0.5031, 0.8182, 0.6795], ["Er", 0.4163, 0.8443, 0.8354], ["Er", 0.5329, 0.5679, 0.8829], ["O", 0.2195, 0.6861, 0.8567], ["Er", 0.9337, 0.4891, 0.7337], ["O", 0.3598, 0.9956, 0.8662], ["Er", 0.9755, 0.8854, 0.8967], ["Si", 0.6735, 0.6826, 0.9486], ["O", 0.0406, 0.5386, 0.8103], ["Si", 0.1231, 0.1438, 0.7436], ["O", 0.293, 0.8836, 0.9192], ["O", 0.8192, 0.3182, 0.6958], ["O", 0.6961, 0.0813, 0.8586], ["O", 0.8035, 0.3131, 0.8996]]}, "structure_after_r2scan": {"lattice_angstrom": [[9.567, 5.524, 0.0], [-9.567, 5.524, 0.0], [0.0, 0.0, 46.165]], "sites_fractional": [["Ga", 0.9934, 0.4982, 0.6077], ["Ga", 0.1662, 0.8399, 0.607], ["Ga", 0.9975, 0.0025, 0.6099], ["Ga", 0.1736, 0.3396, 0.6101], ["Ga", 0.3275, 0.6659, 0.6074], ["Ga", 0.3388, 0.1694, 0.605], ["Ga", 0.5082, 0.5073, 0.6089], ["Ga", 0.6648, 0.8312, 0.6073], ["Ga", 0.5009, 0.0007, 0.6071], ["Ga", 0.6658, 0.3352, 0.6063], ["Ga", 0.8353, 0.6742, 0.6068], ["Ga", 0.8363, 0.1688, 0.6099], ["N", 0.1603, 0.6667, 0.5944], ["N", 0.3369, 0.0015, 0.5925], ["N", 0.1701, 0.1715, 0.5951], ["N", 0.3387, 0.5047, 0.5945], ["N", 0.497, 0.8329, 0.5946], ["N", 0.5032, 0.3389, 0.5935], ["N", 0.6683, 0.6707, 0.592], ["N", 0.8307, 0.0022, 0.5951], ["N", 0.6697, 0.1692, 0.5942], ["N", 0.8301, 0.5023, 0.5937], ["N", 0.0011, 0.8405, 0.5931], ["N", 0.0033, 0.3349, 0.5952], ["Ga", 0.1655, 0.6667, 0.5518], ["Ga", 0.3337, 0.9996, 0.5509], ["Ga", 0.1663, 0.1674, 0.5523], ["Ga", 0.3344, 0.5002, 0.5522], ["Ga", 0.4997, 0.8331, 0.5518], ["Ga", 0.5009, 0.335, 0.5512], ["Ga", 0.6667, 0.6669, 0.551], ["Ga", 0.8333, 0.0004, 0.5523], ["Ga", 0.6676, 0.1668, 0.5517], ["Ga", 0.8329, 0.5008, 0.5514], ["Ga", 1.0, 0.8347, 0.5515], ["Ga", 0.0008, 0.3332, 0.5524], ["N", 0.0, 0.5, 0.5376], ["N", 0.1667, 0.8333, 0.5376], ["N", 0.0, 0.0, 0.5376], ["N", 0.1667, 0.3333, 0.5376], ["N", 0.3333, 0.6667, 0.5376], ["N", 0.3333, 0.1667, 0.5376], ["N", 0.5, 0.5, 0.5376], ["N", 0.6667, 0.8333, 0.5376], ["N", 0.5, 0.0, 0.5376], ["N", 0.6667, 0.3333, 0.5376], ["N", 0.8333, 0.6667, 0.5376], ["N", 0.8333, 0.1667, 0.5376], ["Ga", 0.0, 0.5, 0.4953], ["Ga", 0.1667, 0.8333, 0.4953], ["Ga", 0.0, 0.0, 0.4953], ["Ga", 0.1667, 0.3333, 0.4953], ["Ga", 0.3333, 0.6667, 0.4953], ["Ga", 0.3333, 0.1667, 0.4953], ["Ga", 0.5, 0.5, 0.4953], ["Ga", 0.6667, 0.8333, 0.4953], ["Ga", 0.5, 0.0, 0.4953], ["Ga", 0.6667, 0.3333, 0.4953], ["Ga", 0.8333, 0.6667, 0.4953], ["Ga", 0.8333, 0.1667, 0.4953], ["N", 0.1667, 0.6667, 0.4814], ["N", 0.3333, 1.0, 0.4814], ["N", 0.1667, 0.1667, 0.4814], ["N", 0.3333, 0.5, 0.4814], ["N", 0.5, 0.8333, 0.4814], ["N", 0.5, 0.3333, 0.4814], ["N", 0.6667, 0.6667, 0.4814], ["N", 0.8333, 1.0, 0.4814], ["N", 0.6667, 0.1667, 0.4814], ["N", 0.8333, 0.5, 0.4814], ["N", 0.0, 0.8333, 0.4814], ["N", 1.0, 0.3333, 0.4814], ["Ga", 0.1667, 0.6667, 0.439], ["Ga", 0.3333, 1.0, 0.439], ["Ga", 0.1667, 0.1667, 0.439], ["Ga", 0.3333, 0.5, 0.439], ["Ga", 0.5, 0.8333, 0.439], ["Ga", 0.5, 0.3333, 0.439], ["Ga", 0.6667, 0.6667, 0.439], ["Ga", 0.8333, 1.0, 0.439], ["Ga", 0.6667, 0.1667, 0.439], ["Ga", 0.8333, 0.5, 0.439], ["Ga", 0.0, 0.8333, 0.439], ["Ga", 1.0, 0.3333, 0.439], ["N", 0.0, 0.5, 0.4251], ["N", 0.1667, 0.8333, 0.4251], ["N", 0.0, 0.0, 0.4251], ["N", 0.1667, 0.3333, 0.4251], ["N", 0.3333, 0.6667, 0.4251], ["N", 0.3333, 0.1667, 0.4251], ["N", 0.5, 0.5, 0.4251], ["N", 0.6667, 0.8333, 0.4251], ["N", 0.5, 0.0, 0.4251], ["N", 0.6667, 0.3333, 0.4251], ["N", 0.8333, 0.6667, 0.4251], ["N", 0.8333, 0.1667, 0.4251], ["Ga", 0.0, 0.5, 0.3827], ["Ga", 0.1667, 0.8333, 0.3827], ["Ga", 0.0, 0.0, 0.3827], ["Ga", 0.1667, 0.3333, 0.3827], ["Ga", 0.3333, 0.6667, 0.3827], ["Ga", 0.3333, 0.1667, 0.3827], ["Ga", 0.5, 0.5, 0.3827], ["Ga", 0.6667, 0.8333, 0.3827], ["Ga", 0.5, 0.0, 0.3827], ["Ga", 0.6667, 0.3333, 0.3827], ["Ga", 0.8333, 0.6667, 0.3827], ["Ga", 0.8333, 0.1667, 0.3827], ["N", 0.1667, 0.6667, 0.3689], ["N", 0.3333, 1.0, 0.3689], ["N", 0.1667, 0.1667, 0.3689], ["N", 0.3333, 0.5, 0.3689], ["N", 0.5, 0.8333, 0.3689], ["N", 0.5, 0.3333, 0.3689], ["N", 0.6667, 0.6667, 0.3689], ["N", 0.8333, 1.0, 0.3689], ["N", 0.6667, 0.1667, 0.3689], ["N", 0.8333, 0.5, 0.3689], ["N", 0.0, 0.8333, 0.3689], ["N", 1.0, 0.3333, 0.3689], ["H", 0.3333, 1.0, 0.3468], ["H", 0.1667, 0.1667, 0.3468], ["H", 0.3333, 0.5, 0.3468], ["H", 0.5, 0.8333, 0.3468], ["H", 0.6667, 0.6667, 0.3468], ["H", 0.6667, 0.1667, 0.3468], ["H", 0.8333, 0.5, 0.3468], ["H", 0.0, 0.8333, 0.3468], ["H", 1.0, 0.3333, 0.3468], ["Ga", 0.9998, 0.4955, 0.9942], ["Ga", 0.1687, 0.8316, 0.0059], ["Ga", 0.9991, 0.9994, 0.9984], ["Ga", 0.164, 0.3265, 0.0023], ["Ga", 0.3322, 0.6595, 0.9988], ["Ga", 0.3308, 0.1634, 0.9998], ["Ga", 0.5026, 0.4994, 0.0008], ["Ga", 0.6631, 0.8303, 0.0017], ["Ga", 0.501, 0.996, 0.9999], ["Ga", 0.6661, 0.3313, 0.9976], ["Ga", 0.8301, 0.6627, 0.9991], ["Ga", 0.8334, 0.1646, 0.0012], ["N", 0.1641, 0.6613, 0.0126], ["N", 0.335, 0.9975, 0.0144], ["N", 0.163, 0.1599, 0.015], ["N", 0.333, 0.4943, 0.0138], ["N", 0.4951, 0.8268, 0.0146], ["N", 0.5017, 0.3321, 0.0137], ["N", 0.6684, 0.6651, 0.0152], ["N", 0.8323, 0.9967, 0.0142], ["N", 0.6672, 0.1662, 0.0135], ["N", 0.8358, 0.4988, 0.0117], ["N", 0.9992, 0.8318, 0.0121], ["N", 0.9992, 0.3345, 0.0139], ["Ga", 0.1658, 0.6634, 0.0558], ["Ga", 0.3353, 0.0013, 0.0567], ["Ga", 0.1662, 0.1656, 0.0564], ["Ga", 0.3338, 0.4994, 0.0561], ["Ga", 0.4991, 0.8324, 0.0562], ["Ga", 0.501, 0.3335, 0.0557], ["Ga", 0.6668, 0.6662, 0.0566], ["Ga", 0.8333, 0.9998, 0.0562], ["Ga", 0.6669, 0.1674, 0.0558], ["Ga", 0.8339, 0.4992, 0.0546], ["Ga", 0.9981, 0.8334, 0.0561], ["Ga", 0.9995, 0.3343, 0.0558], ["N", 0.0, 0.5, 0.0701], ["N", 0.1667, 0.8333, 0.0701], ["N", 0.0, 0.0, 0.0701], ["N", 0.1667, 0.3333, 0.0701], ["N", 0.3333, 0.6667, 0.0701], ["N", 0.3333, 0.1667, 0.0701], ["N", 0.5, 0.5, 0.0701], ["N", 0.6667, 0.8333, 0.0701], ["N", 0.5, 0.0, 0.0701], ["N", 0.6667, 0.3333, 0.0701], ["N", 0.8333, 0.6667, 0.0701], ["N", 0.8333, 0.1667, 0.0701], ["Ga", 0.0, 0.5, 0.1125], ["Ga", 0.1667, 0.8333, 0.1125], ["Ga", 0.0, 0.0, 0.1125], ["Ga", 0.1667, 0.3333, 0.1125], ["Ga", 0.3333, 0.6667, 0.1125], ["Ga", 0.3333, 0.1667, 0.1125], ["Ga", 0.5, 0.5, 0.1125], ["Ga", 0.6667, 0.8333, 0.1125], ["Ga", 0.5, 0.0, 0.1125], ["Ga", 0.6667, 0.3333, 0.1125], ["Ga", 0.8333, 0.6667, 0.1125], ["Ga", 0.8333, 0.1667, 0.1125], ["N", 0.1667, 0.6667, 0.1264], ["N", 0.3333, 1.0, 0.1264], ["N", 0.1667, 0.1667, 0.1264], ["N", 0.3333, 0.5, 0.1264], ["N", 0.5, 0.8333, 0.1264], ["N", 0.5, 0.3333, 0.1264], ["N", 0.6667, 0.6667, 0.1264], ["N", 0.8333, 1.0, 0.1264], ["N", 0.6667, 0.1667, 0.1264], ["N", 0.8333, 0.5, 0.1264], ["N", 0.0, 0.8333, 0.1264], ["N", 1.0, 0.3333, 0.1264], ["Ga", 0.1667, 0.6667, 0.1688], ["Ga", 0.3333, 1.0, 0.1688], ["Ga", 0.1667, 0.1667, 0.1688], ["Ga", 0.3333, 0.5, 0.1688], ["Ga", 0.5, 0.8333, 0.1688], ["Ga", 0.5, 0.3333, 0.1688], ["Ga", 0.6667, 0.6667, 0.1688], ["Ga", 0.8333, 1.0, 0.1688], ["Ga", 0.6667, 0.1667, 0.1688], ["Ga", 0.8333, 0.5, 0.1688], ["Ga", 0.0, 0.8333, 0.1688], ["Ga", 1.0, 0.3333, 0.1688], ["N", 0.0, 0.5, 0.1826], ["N", 0.1667, 0.8333, 0.1826], ["N", 0.0, 0.0, 0.1826], ["N", 0.1667, 0.3333, 0.1826], ["N", 0.3333, 0.6667, 0.1826], ["N", 0.3333, 0.1667, 0.1826], ["N", 0.5, 0.5, 0.1826], ["N", 0.6667, 0.8333, 0.1826], ["N", 0.5, 0.0, 0.1826], ["N", 0.6667, 0.3333, 0.1826], ["N", 0.8333, 0.6667, 0.1826], ["N", 0.8333, 0.1667, 0.1826], ["Ga", 0.0, 0.5, 0.225], ["Ga", 0.1667, 0.8333, 0.225], ["Ga", 0.0, 0.0, 0.225], ["Ga", 0.1667, 0.3333, 0.225], ["Ga", 0.3333, 0.6667, 0.225], ["Ga", 0.3333, 0.1667, 0.225], ["Ga", 0.5, 0.5, 0.225], ["Ga", 0.6667, 0.8333, 0.225], ["Ga", 0.5, 0.0, 0.225], ["Ga", 0.6667, 0.3333, 0.225], ["Ga", 0.8333, 0.6667, 0.225], ["Ga", 0.8333, 0.1667, 0.225], ["N", 0.1667, 0.6667, 0.2389], ["N", 0.3333, 1.0, 0.2389], ["N", 0.1667, 0.1667, 0.2389], ["N", 0.3333, 0.5, 0.2389], ["N", 0.5, 0.8333, 0.2389], ["N", 0.5, 0.3333, 0.2389], ["N", 0.6667, 0.6667, 0.2389], ["N", 0.8333, 1.0, 0.2389], ["N", 0.6667, 0.1667, 0.2389], ["N", 0.8333, 0.5, 0.2389], ["N", 0.0, 0.8333, 0.2389], ["N", 1.0, 0.3333, 0.2389], ["H", 0.3333, 1.0, 0.261], ["H", 0.1667, 0.1667, 0.261], ["H", 0.3333, 0.5, 0.261], ["H", 0.5, 0.8333, 0.261], ["H", 0.6667, 0.6667, 0.261], ["H", 0.6667, 0.1667, 0.261], ["H", 0.8333, 0.5, 0.261], ["H", 0.0, 0.8333, 0.261], ["H", 1.0, 0.3333, 0.261], ["O", 0.1804, 0.4076, 0.7922], ["Si", 0.5003, 0.1482, 0.6607], ["Si", 0.3318, 0.0126, 0.901], ["Si", 0.6836, 0.9463, 0.8756], ["Er", 0.8945, 0.7761, 0.7198], ["O", 0.1367, 0.5049, 0.6917], ["O", 0.92, 0.7303, 0.8085], ["O", 0.1295, 0.2952, 0.9629], ["O", 0.6682, 0.7014, 0.9144], ["O", 0.2113, 0.3064, 0.7316], ["O", 0.0074, 0.0364, 0.6484], ["Er", 0.279, 0.5204, 0.7311], ["O", 0.7699, 0.4457, 0.8406], ["O", 0.4425, 0.345, 0.7904], ["Si", 0.229, 0.9677, 0.8432], ["Er", 0.6642, 0.4059, 0.8004], ["Er", 0.6727, 0.1518, 0.9338], ["O", 0.5592, 0.5283, 0.6471], ["O", 0.4635, 0.6393, 0.7571], ["Si", 0.0657, 0.2476, 0.8033], ["O", 0.566, 0.8012, 0.8605], ["O", 0.5349, 0.52, 0.9603], ["O", 0.644, 0.7972, 0.6471], ["O", 0.3254, 0.159, 0.9619], ["O", 0.9939, 0.0541, 0.7223], ["Er", 0.4317, 0.5294, 0.7999], ["O", 0.8112, 0.8288, 0.7634], ["O", 0.3169, 0.6316, 0.9599], ["O", 0.638, 0.4432, 0.9038], ["O", 0.1192, 0.8873, 0.7021], ["O", 0.0109, 0.2001, 0.9146], ["Si", 0.8344, 0.2362, 0.7695], ["O", 0.7106, 0.7096, 0.6938], ["Er", 0.3232, 0.972, 0.7238], ["O", 0.3449, 0.3878, 0.9081], ["O", 0.9399, 0.6217, 0.7032], ["O", 0.1076, 0.4319, 0.8835], ["O", 0.6321, 0.9635, 0.9083], ["O", 0.2933, 0.6577, 0.6474], ["O", 0.6561, 0.6092, 0.7972], ["Er", 0.8425, 0.5086, 0.9245], ["O", 0.1347, 0.5661, 0.7572], ["Si", 0.8225, 0.3306, 0.6622], ["Er", 0.6262, 0.2976, 0.8706], ["Er", 0.2621, 0.2683, 0.8667], ["O", 0.0963, 0.1509, 0.7804], ["O", 0.7908, 0.3549, 0.7711], ["O", 0.8505, 0.1595, 0.9606], ["Si", 0.8137, 0.7044, 0.783], ["O", 0.3177, 0.661, 0.8032], ["O", 0.8075, 0.6676, 0.9586], ["Si", 0.1612, 0.5536, 0.7922], ["Si", 0.9913, 0.158, 0.9482], ["O", 0.2499, 0.1179, 0.8343], ["O", 0.5569, 0.1694, 0.8066], ["Er", 0.4636, 0.3167, 0.9348], ["O", 0.6424, 0.7948, 0.9628], ["O", 0.8394, 0.618, 0.7563], ["O", 0.3368, 0.5081, 0.8511], ["O", 0.4849, 0.1509, 0.9088], ["Er", 0.8603, 0.1304, 0.7028], ["Si", 0.2489, 0.5647, 0.8707], ["Er", 0.9781, 0.6372, 0.8434], ["Si", 0.255, 0.5189, 0.6685], ["O", 0.9857, 0.0151, 0.9584], ["O", 0.478, 0.3674, 0.8564], ["O", 0.3248, 0.8003, 0.7026], ["O", 0.1674, 0.8661, 0.6458], ["O", 0.8364, 0.1964, 0.6505], ["O", 0.9399, 0.4754, 0.647], ["O", 0.6646, 0.9446, 0.7124], ["Er", 0.1222, 0.7032, 0.6782], ["O", 0.226, 0.0803, 0.7466], ["O", 0.4545, 0.1276, 0.6936], ["O", 0.5084, 0.012, 0.6483], ["O", 0.5462, 0.9103, 0.7974], ["O", 0.3772, 0.1663, 0.6446], ["O", 0.8318, 0.7037, 0.6453], ["Er", 0.1707, 0.0379, 0.6692], ["O", 0.657, 0.2914, 0.6501], ["O", 0.6888, 0.0912, 0.7639], ["O", 0.9075, 0.2177, 0.798], ["O", 0.2728, 0.9137, 0.8147], ["Er", 0.4451, 0.8092, 0.9317], ["O", 0.8445, 0.972, 0.8781], ["Si", 0.5525, 0.0507, 0.7854], ["O", 0.211, 0.0586, 0.898], ["Er", 0.1851, 0.4592, 0.9299], ["O", 0.0758, 0.8668, 0.8557], ["O", 0.4256, 0.019, 0.7639], ["O", 0.9291, 0.6727, 0.8933], ["Er", 0.3258, 0.1256, 0.79], ["O", 0.0051, 0.4947, 0.9544], ["Er", 0.6297, 0.8492, 0.7573], ["Si", 0.6857, 0.6765, 0.6598], ["O", 0.6672, 0.3277, 0.9576], ["O", 0.5218, 0.9873, 0.9616], ["O", 0.395, 0.5844, 0.6888], ["Er", 0.9196, 0.2228, 0.8739], ["O", 0.0757, 0.232, 0.8379], ["O", 0.9282, 0.2658, 0.7409], ["O", 0.2076, 0.3801, 0.6492], ["O", 0.3463, 0.6289, 0.9002], ["Er", 0.5041, 0.8164, 0.6811], ["Er", 0.4053, 0.8314, 0.8348], ["Er", 0.5232, 0.5557, 0.8832], ["O", 0.2147, 0.6772, 0.8569], ["Er", 0.9252, 0.4826, 0.735], ["O", 0.356, 0.9861, 0.8658], ["Er", 0.9774, 0.8834, 0.8941], ["Si", 0.6657, 0.6737, 0.9482], ["O", 0.0344, 0.5302, 0.8115], ["Si", 0.1269, 0.1506, 0.7441], ["O", 0.3011, 0.8777, 0.9188], ["O", 0.8192, 0.3158, 0.6964], ["O", 0.7038, 0.0878, 0.8591], ["O", 0.8024, 0.3121, 0.9003]]}, "definitions": "The barrier for holes is the channel's valence edge less the insulator's, and that for electrons is the insulator's conduction edge less the channel's. By our own rule, the glass's valence edge passes over one filled level for every 20 anions, which in oxides usually puts it 0.2 to 0.7 eV under the highest, and with nitrogen can put it further. Its conduction edge passes over up to as many empty levels that are spread over fewer than ten atoms.", "run_times": ["r²SCAN and HSE06 on the channel's crystal in our DFT code (4 atoms): 11 s on 16 vCPUs (Intel Xeon).", "melt, quench and vibrations of the glass with PET-MAD, 6 runs (108 atoms): 852 to 1,133 s each on 4 vCPUs (Intel Xeon).", "r²SCAN relaxation of the glass in our DFT code, 6 runs (108 atoms): 168 to 344 s each on 16 vCPUs (AMD EPYC).", "levels of the glass in our DFT code, once with HSE06 and twice with dielectric-dependent PBE0, 6 runs (108 atoms): 267 to 700 s each on 16 vCPUs (AMD EPYC, Intel Xeon).", "melt and quench of the insulator on the channel with PET-MAD, 10 runs (285 atoms): 665 to 1,857 s each on 16 vCPUs (AMD EPYC, Intel Xeon).", "r²SCAN relaxation of the stack in our DFT code, 10 runs (375 atoms): 741 to 1,275 s each on 16 vCPUs (Intel Xeon)."]}